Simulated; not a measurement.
{"formula": "ScAgAu3", "space_group": "Cm", "property": "relaxed structure and formation energy", "method": {"name": "r²SCAN", "program": "our DFT code", "known_error": "On alloys and other crystals with few anions or none in our tests, it missed measured formation enthalpies by 0.05 eV per atom and volumes by 1.5% on average. Its competing phases and elements may have used any of our builds. Put on one zero, their energies agreed within 0.13 meV per atom in nine of ten, but about one magnetic run in fifty ended in another state."}, "notes": ["A learned potential took the relaxation's first steps, and DFT finished it. No distortion of lower symmetry was looked for, except any that an order of spins or orbitals brings, so the crystal may be unstable against one.", "The values with spin–orbit coupling rest on a further run, with no atom moved. All the others leave it out. In our tests on six compounds, our DFT code and VASP differed by 0.01 eV per atom on average in the coupling's effect on the formation energy.", "The hull is built from a list of measured and predicted phases of these elements, in the same method. Most of those were relaxed by a learned potential and then loosely by DFT, which in a few left the potential's cell as it was.", "In our tests the cohesive energies of 22 transition metals missed by 0.4 eV per atom on average, and a compound carries its elements' errors in proportion.", "The states at the Fermi level are averaged over about 0.1 eV.", "A label such as Au1 counts that element's sites, in the structure's order.", "The formation energy is relative to hcp Sc (ferromagnetic in r²SCAN, unlike the real metal; the moments lower that metal by about 40 meV per Sc atom), fcc Ag and fcc Au.", "Our list of phases has no other structure of this formula, so none was compared."], "values": {"formation_energy_eV_per_atom": -0.525, "energy_above_hull_meV_per_atom": 35, "cohesive_energy_eV_per_atom": 3.96, "band_gap_eV": 0.0, "states_at_fermi_level_per_eV_per_atom": 0.29, "unenhanced_sommerfeld_coefficient_mJ_per_K2_per_mol_of_atoms": 0.69, "density_g_per_cm3": 13.95, "volume_Å3_per_atom": 17.71, "magnetic_order": "none", "formation_energy_with_spin_orbit_eV_per_atom": -0.537, "band_gap_with_spin_orbit_eV": 0.0, "states_at_fermi_level_with_spin_orbit_per_eV_per_atom": 0.29, "dimensions_of_bonding": 3, "is_polar": true, "nearest_neighbours_Å": {"Sc–Au": 2.87, "Ag–Au": 2.88}, "neighbours": {"Sc": "9 Au at 2.87 to 3.00 Å and 3 Ag (1 at 2.95 and 2 at 2.97 Å) [cuboctahedron]", "Ag": "9 Au at 2.88 to 2.96 Å and 3 Sc (1 at 2.95 and 2 at 2.97 Å) [cuboctahedron]", "Au1": "3 Sc (2 at 2.89 and 1 at 2.91 Å), 6 Au at 2.90 to 3.02 Å and 3 Ag (1 at 2.91 and 2 at 2.93 Å) [cuboctahedron]", "Au2": "3 Sc (2 at 2.87 and 1 at 3.00 Å), 3 Ag (2 at 2.90 and 1 at 2.96 Å) and 6 Au at 2.91 to 3.02 Å [cuboctahedron]", "Au3": "3 Ag (2 at 2.88 and 1 at 2.95 Å), 6 Au (1 at 2.90, 2 at 2.93 and 3 at 2.97 Å) and 3 Sc (2 at 2.90 and 1 at 2.93 Å) [cuboctahedron]"}, "lowest_mixture_of_other_formulas": [{"formula": "ScAu2", "space_group": "I4/mmm", "share_of_atoms": 0.4, "formation_energy_eV_per_atom": -0.874, "structure_is_from": "the Materials Project"}, {"formula": "ScAu4", "space_group": "I4/m", "share_of_atoms": 0.333, "formation_energy_eV_per_atom": -0.582, "structure_is_from": "the Materials Project"}, {"formula": "Ag3Au", "space_group": "Pm-3m", "share_of_atoms": 0.267, "formation_energy_eV_per_atom": -0.059, "structure_is_from": "the Materials Project"}], "energy_above_that_mixture_meV_per_atom": 35}, "structure": {"cell": {"a": 9.269, "b": 4.068, "c": 6.56, "beta": 134.29}, "sites": [["Sc", "2a", 0, 0, 0], ["Ag", "2a", 0.1892, 0, 0.5937], ["Au", "2a", 0.3923, 0, 0.1875], ["Au", "2a", 0.593, 0, 0.7989], ["Au", "2a", 0.7911, 0, 0.4007]], "relaxed_in": "r²SCAN", "before_relaxation": {"source": "a calculated one from the Open Quantum Materials Database", "space_group": "Cm", "cell": {"a": 9.356, "b": 4.102, "c": 6.61, "beta": 134.39}, "sites": [["Sc", "2a", 0, 0, 0], ["Ag", "2a", 0.1899, 0, 0.5949], ["Au", "2a", 0.3918, 0, 0.187], ["Au", "2a", 0.5931, 0, 0.7998], ["Au", "2a", 0.7902, 0, 0.3997]]}}, "notes_on_the_results": {"notes": ["No lower state came from starting with parallel spins."]}, "run_times": {"relaxation_and_ground_state": ["The learned potential PET-MAD, first guess at the structure, which DFT may not use (5 atoms): 14 s on 4 vCPUs (AMD EPYC).", "Our DFT code, r²SCAN single point, 5 runs (5 atoms): from 12 s (360 k-points, light settings) to 37 s (1,080 k-points) on 4 vCPUs (AMD EPYC), summing to 1.8 min.", "Our DFT code, r²SCAN relaxation (5 atoms, 486 k-points, 5 steps): 13 s on 16 vCPUs (AMD EPYC).", "Our DFT code, r²SCAN single point with band energies (5 atoms, 500 k-points, bands at 661 k-points): 13 s on 16 vCPUs (AMD EPYC).", "Our DFT code, r²SCAN single point with density of states (5 atoms, 245 k-points, 1,960-point k-mesh for the density of states): 10 s on 16 vCPUs (AMD EPYC).", "Our DFT code, r²SCAN+SOC single point with density of states (5 atoms, 245 k-points, 1,960-point k-mesh for the density of states): 36 s on 16 vCPUs (AMD EPYC).", "Together these used 27 vCPU-minutes."]}}